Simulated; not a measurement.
{"formula": "Sr2Mg12Ag5", "space_group": "R-3m", "property": "relaxed structure and formation energy", "method": {"name": "r²SCAN", "program": "dft", "known_error": "On alloys and other crystals with few anions or none in our tests, it missed measured formation enthalpies by 0.05 eV per atom and volumes by 1.5% on average. Its competing phases and elements may have used any of our builds. Put on one zero, their energies agreed within 0.13 meV per atom in nine of ten, but about one magnetic run in fifty ended in another state."}, "notes": ["A learned potential took the relaxation's first steps, and DFT finished it. No distortion of lower symmetry was looked for, except any that an order of spins or orbitals brings, so the crystal may be unstable against one.", "The hull is built from a list of measured and predicted phases of these elements, in the same method. Most of those were relaxed by a learned potential and then loosely by DFT, which in a few left the potential's cell as it was.", "In our tests the cohesive energies of 22 transition metals missed by 0.4 eV per atom on average, and a compound carries its elements' errors in proportion.", "The states at the Fermi level are averaged over about 0.1 eV.", "A label such as Mg1 counts that element's sites, in the structure's order.", "The formation energy is relative to fcc Sr (ferromagnetic in r²SCAN, unlike the real metal; the moments lower that metal by about 8 meV per Sr atom), hcp Mg and fcc Ag.", "Our list of phases has no other structure of this formula, so none was compared."], "values": {"formation_energy_eV_per_atom": -0.129, "energy_above_hull_meV_per_atom": 48, "cohesive_energy_eV_per_atom": 2.15, "band_gap_eV": 0.0, "states_at_fermi_level_per_eV_per_atom": 0.41, "unenhanced_sommerfeld_coefficient_mJ_per_K2_per_mol_of_atoms": 0.97, "density_g_per_cm3": 3.82, "volume_Å3_per_atom": 23.03, "magnetic_order": "none", "dimensions_of_bonding": 3, "is_polar": false, "nearest_neighbours_Å": {"Mg–Ag": 2.83, "Ag–Ag": 2.87, "Sr–Mg": 3.62}, "neighbours": {"Sr": "15 Mg at 3.62 to 4.02 Å, 4 Ag (1 at 3.66 and 3 at 3.95 Å) and 1 Sr at 4.53 Å", "Mg1": "4 Ag (2 at 2.88 and 2 at 3.25 Å), 6 Mg (2 at 2.92, 2 at 3.07 and 2 at 3.10 Å) and 2 Sr at 3.64 Å [distorted icosahedron]", "Mg2": "3 Ag (2 at 2.83 and 1 at 2.98 Å), 6 Mg (2 at 3.07, 2 at 3.10 and 2 at 3.19 Å) and 3 Sr (1 at 3.62, 1 at 3.74 and 1 at 4.02 Å)", "Ag1": "4 Ag (1 at 2.87 and 3 at 3.10 Å), 9 Mg (3 at 2.98 and 6 at 3.25 Å) and 1 Sr at 3.66 Å", "Ag2": "8 Mg (4 at 2.83 and 4 at 2.88 Å), 2 Ag at 3.10 Å and 2 Sr at 3.95 Å [icosahedron]"}, "lowest_mixture_of_other_formulas": [{"formula": "SrMg4Ag2", "space_group": "P4_2/mnm", "share_of_atoms": 0.716, "formation_energy_eV_per_atom": -0.2, "structure_is_from": "Alexandria"}, {"formula": "Mg26Ag7", "space_group": "Fm-3", "share_of_atoms": 0.248, "formation_energy_eV_per_atom": -0.117, "structure_is_from": "the Materials Project"}, {"formula": "SrMg9Ag2", "space_group": "I4_1/amd", "share_of_atoms": 0.036, "formation_energy_eV_per_atom": -0.124, "structure_is_from": "Alexandria"}], "energy_above_that_mixture_meV_per_atom": 48}, "structure": {"cell": {"a": 10.148, "c": 14.718}, "sites": [["Sr", "6c", 0, 0, 0.3463], ["Mg", "18f", 0.2877, 0, 0], ["Mg", "18h", 0.154, 0.846, 0.183], ["Ag", "6c", 0, 0, 0.0976], ["Ag", "9d", 0.5, 0, 0.5]], "relaxed_in": "r²SCAN", "before_relaxation": {"source": "a calculated one from the Alexandria database", "space_group": "R-3m", "cell": {"a": 10.218, "c": 14.731}, "sites": [["Sr", "6c", 0, 0, 0.3464], ["Mg", "18f", 0.2874, 0, 0], ["Mg", "18h", 0.1554, 0.8446, 0.1838], ["Ag", "6c", 0, 0, 0.099], ["Ag", "9d", 0.5, 0, 0.5]]}}, "notes_on_the_results": {"notes": ["No moments survive from a start with parallel spins."]}, "run_times": {"relaxation_and_ground_state": ["The learned potential PET-MAD, first guess at the structure, which DFT may not use (19 atoms): 17 s on 4 vCPUs (AMD EPYC).", "r²SCAN single point, 2 runs (19 atoms): 24 s (108 k-points, light settings) and 43 s (3×3×3 k-mesh, spin-polarised) on 4 vCPUs (Intel Xeon).", "r²SCAN single point, 2 runs (19 atoms): 10 s (200 k-points) and 14 s (108 k-points, spin-polarised, light settings) on 16 vCPUs.", "r²SCAN relaxation (19 atoms, 108 k-points, 5 steps): 24 s on 16 vCPUs (Intel Xeon).", "r²SCAN single point with band energies (19 atoms, 108 k-points, bands at 101 k-points): 33 s on 16 vCPUs (Intel Xeon).", "Together these used 27 vCPU-minutes."]}}